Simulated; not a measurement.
{"formula": "La3YO6", "space_group": "Ia-3", "property": "vacancy", "of": {"defect": "La vacancy", "charge": 0}, "method": {"name": "r²SCAN supercell, relaxed in a fixed cell", "program": "dft", "known_error": "In 25 pure metals the vacancy's energy was 0.3 eV from the measured one on average and up to 1.1 eV off, and five vacancies other than O's in compounds with a gap were 0.2 to 1.1 eV too low; no alloy or metallic compound was checked, and of magnetic compounds only two oxides, whose O vacancies were 0.3 and 0.9 eV too high."}, "notes": ["It is in a supercell of 80 atoms that repeats every 11.2 Å.", "In the compound the chemical potential of La is at most its element's, and wherever it is lower, the vacancy costs less by as much.", "Only the neutral defect was calculated, though in a crystal with a gap a charged one may cost less.", "The remaining notes are on the crystal's structure and ground state.", "The gap in r²SCAN is typically 20 to 30% too narrow, by our tests."], "caution": "Some of these results are doubtful; see the notes after them.", "structure": {"cell": {"a": 11.192}, "sites": [["La", "24d", 0.2815, 0, 0.25], ["Y", "8a", 0, 0, 0], ["O", "48e", 0.0954, 0.1343, 0.6266]], "relaxed_in": "r²SCAN", "starting_structure": "an ordered model of a disordered alloy, made by putting other elements into a structure from the Materials Project or the Crystallography Open Database and relaxing it with the learned potential PET-OMat"}, "values": {"formation_energy_with_its_atom_put_in_its_element_eV": 12.58, "the_same_with_no_atom_moved_eV": 14.78, "element_as": "double hcp La (space group P6_3/mmc)", "change_of_net_moment_muB": 1.0}, "ground_state": {"method": "r²SCAN", "program": "dft", "energy_above_hull_meV_per_atom": 23, "magnetic_order": "none"}, "notes_on_the_results": {"notes": ["Relaxing moves the nearest atoms: 6 O by between 0.30 Å inwards and 0.42 Å outwards. That counts only the distance from the site, and the whole move is up to 1.05 Å. The distances that shorten by 0.4 Å or more, to under 3.6 Å, are 1 O–O from 3.36 to 1.33 Å, 2 La–O from 4.43 to 3.58 Å, 2 O–O from 3.58 to 3.11 Å and 2 O–O from 3.68 to 3.23 Å.", "The crystal's gap in r²SCAN is 3.48 eV, and the vacancy leaves 1.0 empty states in it, about 1.2 eV above the valence band. Its filled levels lie up to about 0.1 eV above the valence band.", "Many real oxides, nitrides and halides trap a hole on one or two anions beside a cation's vacancy, and a functional without exact exchange tends to spread it. So such a vacancy's empty levels may lie much deeper in the gap, and nothing here shows that it is a shallow acceptor.", "A learned potential (PET-OMat) gave DFT its first guess. It also pushed the atoms around this vacancy to look for other minima, and found five low ones. One of those led DFT to the form that counts. Such a search can miss a still lower one. Four further starting structures for DFT had a new bond between two of the vacancy's anions. Those gave no clearly lower form. Also relaxed: the same site from another pushed guess, 0.40 eV higher (its largest move is O's 2.34 Å and its shortest new contact is O–O at 1.34 Å); the same site from another pushed guess, 0.53 eV higher (its largest move is O's 1.36 Å and its shortest new contact is O–O at 1.33 Å); the same site from another pushed guess, 0.63 eV higher (its largest move is O's 1.33 Å and its shortest new contact is O–O at 1.33 Å); the same site from another pushed guess, 0.87 eV higher; the same site from its first guess, 1.33 eV higher.", "The remaining notes are on the crystal's structure and ground state.", "Another structure of this formula, one built by analogy in space group R-3, lies 20 meV per atom below the crystal."]}, "run_times": {"this_property": ["The learned potential PET-OMat, relaxations of a supercell with a vacancy (79 atoms, 1 defect position): 59 s on 16 vCPUs (Intel Xeon).", "r²SCAN relaxation in a fixed cell, 23 runs (4 k-points): from 34 s (79 atoms, 4 steps) to 2.7 min (79 atoms, spin-polarised, 12 steps) on 16 vCPUs (AMD EPYC), summing to 27 min.", "r²SCAN single point, 27 runs: from 12 s (40 atoms, 54 k-points) to 2.6 min (79 atoms, 3×3×3 k-mesh, spin-polarised) on 16 vCPUs (AMD EPYC), summing to 22 min.", "r²SCAN single point (40 atoms, 2×2×2 k-mesh): 16 s on 4 vCPUs (AMD EPYC).", "Together these used 13 vCPU-hours.", "Its runs, timed or not, include those on the perfect crystal, but not any shared ones behind its element's energy."]}}